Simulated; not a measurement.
{"formula": "ZnS", "space_group": "P3m1", "property": "point defect", "of": {"defect": "S on Zn's site", "site": ["Zn", "1b", "1/3", "2/3", 0.1251]}, "method": {"name": "r²SCAN supercell at one k-point, searched from several starting structures in PBEsol, corrected for its size, and set against HSE06's band edges", "program": "VASP 6.6.1, with our DFT code for the band edges and the permittivity, and pydefect 0.10.1 for the correction"}, "notes": ["The remaining notes are on the crystal's structure and ground state.", "The gap in r²SCAN is typically 20 to 30% too narrow, by our tests."], "caution": "Some of these results are doubtful; see the notes after them.", "values": {"host_band_gap_eV": 3.38, "stable_charges": [2, 1, 0, -1, -2], "transition_levels": [{"charges": "+2/+1", "above_valence_band_eV": 0.35, "below_conduction_band_eV": 3.03}, {"charges": "+1/0", "above_valence_band_eV": 0.76, "below_conduction_band_eV": 2.63}, {"charges": "0/-1", "above_valence_band_eV": 1.97, "below_conduction_band_eV": 1.42}, {"charges": "-1/-2", "above_valence_band_eV": 2.01, "below_conduction_band_eV": 1.38}], "formation_energy_with_fermi_level_at_valence_band_top_eV": {"+2": 1.27, "+1": 1.62, "0": 2.38, "-1": 4.34, "-2": 6.35}, "formation_energy_with_fermi_level_in_mid_gap_eV": 2.38, "growth_for_these_energies": {"favours_the_defect": "most", "chemical_potentials_from_elements_at_0_K_eV": {"S": 0.0, "Zn": -1.96}, "in_equilibrium_with": ["elemental S"]}, "opposite_growth": {"chemical_potentials_from_elements_at_0_K_eV": {"S": -1.96, "Zn": 0.0}, "in_equilibrium_with": ["elemental Zn"], "adds_to_formation_energy_eV": 3.93}, "unpaired_electrons": {"+2": 0, "+1": 1, "0": 0, "-1": 1, "-2": 0}, "capture_of_a_carrier": {"charge_before": -1, "captures": "hole", "zero_phonon_line_eV": 1.97, "relaxation_energy_eV": 0.87, "mean_phonon_energy_meV": 23, "huang_rhys_factor": 37.9, "classical_barrier_to_nonradiative_capture_eV": 0.34, "emission_peak_if_radiative_eV": 1.09, "emission_width_at_300_K_eV": 0.52}}, "structure": {"cell": {"a": 3.81, "c": 24.91}, "sites": [["Zn", "1a", 0, 0, 0], ["Zn", "1a", 0, 0, 0.2504], ["Zn", "1a", 0, 0, 0.6253], ["Zn", "1b", "1/3", "2/3", 0.1251], ["Zn", "1b", "1/3", "2/3", 0.3755], ["Zn", "1b", "1/3", "2/3", 0.7502], ["Zn", "1c", "2/3", "1/3", 0.5004], ["Zn", "1c", "2/3", "1/3", 0.8751], ["S", "1a", 0, 0, 0.0937], ["S", "1a", 0, 0, 0.3442], ["S", "1a", 0, 0, 0.719], ["S", "1b", "1/3", "2/3", 0.2189], ["S", "1b", "1/3", "2/3", 0.4691], ["S", "1b", "1/3", "2/3", 0.8439], ["S", "1c", "2/3", "1/3", 0.594], ["S", "1c", "2/3", "1/3", 0.9688]], "relaxed_in": "r²SCAN", "starting_structure": "a calculated one from the Materials Project"}, "ground_state": {"method": "r²SCAN", "program": "our DFT code", "energy_above_hull_meV_per_atom": 0, "magnetic_order": "none"}, "notes_on_the_results": {"notes": ["Charges from +4 to −2 were calculated, in a supercell of 112 atoms whose images lie 10.1 Å apart. There, at one mean-value k-point, away from Γ, VASP relaxed 29 defect structures with PBEsol, and then, with r²SCAN, the best at each charge that the defect held. A relaxation stops, often at its first step in the second functional, once it is predicted to gain under 4 meV more in the first or 8 meV in the second, and that gain is counted. One that runs out of steps may have up to 50 meV left. The size correction (after Kumagai and Oba) uses a static permittivity of 8.5 to 8.6 by axis. Of three sites it is on the one that is lowest at a charge of +4, by 0.05 and 0.09 eV in PBEsol. Its other charges were started only there, and on another site its levels may differ. Of the eight sites that Zn has, only three were calculated.", "Aligned by the mean electrostatic potential, HSE06's valence-band top lies 0.46 eV below r²SCAN's, and its conduction-band bottom 0.20 eV above r²SCAN's, whose gap is 2.72 eV with the supercell's settings. Unless it is said below, a deep level stays put while those edges move, so its depth changes by that edge's shift.", "At a charge of +2, it has 2 S at 2.08 to 2.15 Å, where Zn had 4 S at 2.34 Å (of which 2 S are now 2.68 Å away). At a charge of +1, with one unpaired electron and 80% of the atoms' spin on three S, it has 2 S at 2.10 to 2.15 Å, where Zn had 4 S at 2.34 Å (of which 2 S are now 2.84 Å away), and lies 0.4 Å off the site. At a charge of 0, it has 3 S at 2.34 Å, where Zn had 4 S at 2.34 Å (of which 1 S is now 3.22 Å away), and lies 0.8 Å off the site. At a charge of −1, with one unpaired electron and 56% of the atoms' spin on one S, it has 1 S at 2.10 Å, where Zn had 4 S at 2.34 Å (of which 3 S are now 2.62 to 3.23 Å away), and lies 1.0 Å off the site. At a charge of −2, it has 1 S at 2.08 Å and 1 Zn at 2.26 Å, where Zn had 4 S at 2.34 Å (of which 3 S are now 2.77 to 3.39 Å away), and lies 1.6 Å off the site, and one S atom has moved 0.9 Å away from the defect's site.", "At a charge of −1 the defect can capture a hole from the valence-band top, which frees 1.97 eV. The atoms then move, by 5.1 amu^½ Å in mass-weighted distance, and give 0.87 eV to phonons, so the emission peaks at 1.09 eV. Of that relaxation, 0.05 eV is the correction for the cell's size, mostly for the ions' polarisation beyond it. The motion and its forces are only those within the cell. By the forces that set off that motion, the phonons' mean energy is 23 meV, and so the Huang–Rhys factor is 38. That makes the band 0.33 eV wide at half its height in the cold, and 0.52 eV at 300 K. The two states' parabolas cross 0.34 eV up, which is the classical barrier to capture without light. Any error in HSE06's gap passes into these energies. Stiff modes rule the phonons' mean energy, so the Huang–Rhys factor is a lower bound. In our tests in GaN, this method's emission peaks were 0.15 to 0.9 eV too low.", "With the Fermi level less than 0.21 eV below the conduction-band bottom its energy is below zero, so it would form until it had pushed the Fermi level back.", "The level (+2/+1) lies inside r²SCAN's own valence band, and would leave the gap if it moved with that edge to HSE06's. The charge −1 is stable by only 0.02 eV, which is within this method's error, so it may not be stable at all. Only the nearest neighbours are listed, so longer bonds may be left out. HSE06 often makes so wide a gap too narrow, by a few tenths of an eV or, in the widest, by over 2 eV, so levels may lie further from one edge or both than is given, and one just inside the true gap may be missed. The edges' error also passes into the formation energies of charged states, and of those with a shallow or localised carrier.", "Another form of this crystal is 1 meV per atom lower, so this one may be unstable to a distortion that this supercell can't hold."], "on_the_method": {"known_error": "This sort of defect wasn't checked systematically, but donors' levels deeper than 0.1 eV were 0.4 eV from measured ones on average, and anion vacancies' 0.6 eV; formation energies were 0.5 eV off for Schottky and Frenkel pairs, nearly all in halides, and a like calculation of neutral oxygen vacancies was 0.8 eV off."}}, "run_times": {"this_property": ["Our DFT code, r²SCAN single point (16 atoms, 36 k-points): 10 s on 4 vCPUs (AMD EPYC).", "Our DFT code, HSE06 single point (16 atoms, 36 k-points): 42 s on 16 vCPUs (AMD EPYC).", "Our DFT code, r²SCAN single point with band energies (16 atoms, 144 k-points, bands at 4 k-points): 22 s on 4 vCPUs (AMD EPYC).", "Our DFT code, r²SCAN DFPT Γ-point phonons, permittivity and Born charges with their ground state (16 atoms, 98 k-points, further k-points of its own for the field's response): 89 s on 16 vCPUs (AMD EPYC).", "pydefect, finite-size charge corrections, 28 runs: 2 to 3 s each on 4 vCPUs (AMD EPYC), summing to 72 s.", "Its runs, timed or not, include those on the perfect crystal, and any on an element, but not those behind its hull of competing phases."]}}